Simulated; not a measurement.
{"formula": "Y2IrPd3In2", "space_group": "P3m1", "property": "optical response and colour of a metal", "method": {"name": "r²SCAN", "program": "dft", "known_error": "In our tests on 21 metals, its reflectance near 633 nm missed the measured one by 4 percentage points in the median, but by 19 to 28 in copper, TiN and AuAl₂, and in an earlier test by 38 in VN."}, "notes": ["The spectrum is that of independent particles, without local fields or spin–orbit coupling. The free electrons' damping isn't calculated, but taken as 0.1 eV. The transitions between bands are smeared by 0.1 eV, and their lifetimes, which would smooth peaks and dips, are left out.", "A reflectance is a flat surface's at normal incidence, and the colour is that of its mirror reflection in daylight. They and ε are means over polarisations. The film is free-standing and has that mean ε, and the sunlight is AM1.5G. The sphere is far smaller than the wavelength, and a value for a range is a mean over photon energy.", "The lowest plasmon is taken as the first energy at which ε₁ rises through zero with an ε₂ under 2, or under 5 if that zero is sharp. The strongest peak of energy loss can lie far higher. Over 8 eV ε₁ often grazes zero, so the plasmon can be many eV wide, and another zero could have counted. Its energy hasn't been tested against measurement."], "values": {"unscreened_plasma_energy_of_free_electrons_eV": 4.31, "least_unscreened_plasma_energy_over_polarisations_eV": 3.54, "polarisation_of_plasmon_and_onset": "across c", "lowest_plasmon_eV": 12.06, "interband_onset_eV": null, "reflectance_percent": {"450 nm": 50, "550 nm": 50, "633 nm": 56, "650 nm": 57}, "permittivity_at_633_nm": {"ε1": -4.9, "ε2": 13}, "interband_ε2": {"0.5 eV": 105, "0.75 eV": 59, "1 eV": 25, "1.25 eV": 21, "1.5 eV": 17, "2 eV": 12, "3 eV": 8.7, "5 eV": 7.2}, "plasmonic_quality_−ε1/ε2_at_633_nm": 0.39, "colour_CIELAB": {"L*": 77, "a*": 1, "b*": 2, "C*": 2}, "sunlight_absorbed_by_an_opaque_piece_percent": 38, "daylight_through_a_10_nm_film_percent": 33, "width_of_hyperbolic_range_eV": 0.0, "absorption_of_a_small_sphere_in_water_um2_per_um3": {"400 to 700 nm": 23, "700 to 1350 nm": 6.2}, "mean_interband_ε2_from_800_to_2500_nm": 39}, "structure": {"cell": {"a": 4.554, "c": 8.927}, "sites": [["Y", "1a", 0, 0, 0], ["Y", "1b", "1/3", "2/3", 0.4863], ["Ir", "1a", 0, 0, 0.3308], ["Pd", "1a", 0, 0, 0.6585], ["Pd", "1b", "1/3", "2/3", 0.1526], ["Pd", "1b", "1/3", "2/3", 0.829], ["In", "1c", "2/3", "1/3", 0.254], ["In", "1c", "2/3", "1/3", 0.7457]], "relaxed_in": "r²SCAN", "starting_structure": "a calculated one from the Open Quantum Materials Database"}, "ground_state": {"method": "r²SCAN", "program": "dft", "energy_above_hull_meV_per_atom": 47, "magnetic_order": "none"}, "notes_on_the_results": {"notes": ["The free electrons' plasma energy is 4.31 eV (4.6 across c and 3.5 along c). The plasmon is given for light polarised across c, where the crystal conducts best. That polarisation's ε₁ first rises through zero at 3.83 eV, but with an ε₂ of 7.2 that is too damped to count as a plasmon. The lowest zero that is sharp, or has little loss, is the plasmon at 12.06 eV.", "For light polarised across c, the ε₂ of the transitions between bands is already over 1 at 0.3 eV, the lowest energy that is looked at, so no onset is given. A clear window, in which it stays under 1 just above the plasmon, is looked for only where the plasmon lies under 5 eV.", "At 633 nm, by axis, ε is −7.9 + 13i across c and 1.1 + 13i along c. Depending on the polarisation, it reflects 62% across c and 44% along c, a contrast of 17 points by the unrounded values.", "The absorption of a small sphere of it in water has no strong, clear peak between 0.5 and 5 eV, but rises to 63 μm² per μm³ by 5 eV. The sphere's plasmon needs ε₁ near −3.5 and a small ε₂.", "From 1.72 eV to 2.49 eV, ε₁ is negative for one polarisation and positive for another, and that is the widest of several such stretches. But to count as hyperbolic it has to be larger in size than ε₂ in both, and no such range is 0.05 eV wide. Within that stretch it comes nearest at 2.20 eV, where ε is −4.2 + 12i across c and 2.8 + 13i along c."]}, "run_times": {"this_property": ["r²SCAN single point with independent-particle optics (8 atoms, 450 k-points, 138 bands, k·p interpolation between the k-points): 1.8 min on 4 vCPUs (AMD EPYC)."]}}